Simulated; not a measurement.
{"formula": "Ca3AlSb3", "space_group": "Pnma", "property": "surface energy and band edges", "of": {"face": "(1 0 1)", "termination": "half a plane of Ca2Sb2, with Ca at 0.54 Å beneath it as cut"}, "method": {"name": "r²SCAN+rVV10 on a slab, with HSE06 for the band edges that are marked so", "program": "dft", "known_error": "In our tests on ten faces, ionisation energies were on average 0.4 eV off in HSE06 and 0.8 in r²SCAN, and up to 1.1 and 1.7 too low (MgO), and seven faces' affinities 0.3 and 0.4 eV off on average, and up to 0.9 and 1.2; the surface energy is untested."}, "notes": ["The band edges are the crystal's own, and leave out the face's states in the gap.", "The cut leaves half of one plane on each side, and a face that ends in a whole plane can have very different values.", "The slab is bare and stoichiometric. A learned potential (PET-OMat) chose its cut and starting positions, from which r²SCAN+rVV10 relaxed it, with its middle held. A reconstruction may have been missed.", "The remaining notes are on the crystal's structure and ground state.", "Without spin–orbit coupling, a narrow gap in r²SCAN+rVV10 of a compound of Sb, Te, Hg or Tl can be too wide as well as too narrow.", "With spin–orbit coupling a gap in r²SCAN+rVV10 is usually too narrow, so it needn't be nearer the real one than the gap without."], "caution": "The crystal's structure or ground state is in some doubt; see the notes after the results.", "structure": {"cell": {"a": 12.851, "b": 4.486, "c": 14.225}, "sites": [["Ca", "4c", 0.0597, 0.25, 0.111], ["Ca", "4c", 0.2723, 0.25, 0.2797], ["Ca", "4c", 0.3492, 0.25, 0.9956], ["Al", "4c", 0.0667, 0.25, 0.7029], ["Sb", "4c", 0.0402, 0.25, 0.3509], ["Sb", "4c", 0.1128, 0.25, 0.8898], ["Sb", "4c", 0.2556, 0.25, 0.6194]], "relaxed_in": "r²SCAN+rVV10", "starting_structure": "a calculated one from the Materials Project", "slab": {"atoms": 84, "thickness_A": 28.6, "surface_cell": {"a": 4.49, "b": 19.17, "gamma": 90.0}}}, "values": {"surface_energy_J_per_m2": 0.7, "ionisation_energy_eV": 3.24, "electron_affinity_eV": 2.67, "ionisation_energy_hse06_eV": 3.32, "electron_affinity_hse06_eV": 2.55, "gap_at_face_eV": 0.46, "filled_surface_states_above_valence_top_eV": 0.11, "tensile_surface_stress_averaged_over_directions_N_per_m": 0.2, "outer_atoms_move_out_from_slab_middle_A": {"Ca": 0.01, "Sb": -0.05}}, "ground_state": {"method": "r²SCAN+rVV10", "program": "dft", "energy_above_hull_meV_per_atom": 0, "magnetic_order": "none"}, "notes_on_the_results": {"notes": ["The cut breaks 14.0 Ca–Sb (3.15 to 3.39 Å) bonds per nm², besides 2.3 Ca–Ca (3.64 Å) contacts, for the two new faces together.", "The values leave out spin–orbit coupling, which takes the crystal's gap from 0.57 to 0.38 eV, and can move both band edges.", "The remaining notes are on the crystal's structure and ground state.", "The ground state's band edges weren't searched for again with spin–orbit coupling, so its gap with that may be too wide."]}, "run_times": {"this_property": ["The learned potential PET-OMat, first guess at the structure, which DFT may not use (28 atoms): 10 s on 4 vCPUs (AMD EPYC).", "The learned potential PET-OMat, screening and relaxations of candidate slabs, 3 runs (at most 128 atoms): from 35 s (1 face) to 7.0 min (13 faces) on 16 vCPUs, summing to 10 min.", "r²SCAN+rVV10 relaxation in a fixed cell, 6 runs (10 k-points, cell with vacuum): from 25 s (28 atoms, 5 steps) to 1.9 min (84 atoms, 4 steps) on 16 vCPUs (AMD EPYC), summing to 5.6 min.", "r²SCAN+rVV10 single point, 11 runs: from 14 s (28 atoms, 8 k-points, cell with vacuum) to 1.7 min (84 atoms, 14 k-points, cell with vacuum) on 16 vCPUs (AMD EPYC), summing to 6.4 min.", "r²SCAN+rVV10 single point (28 atoms, 8 k-points, cell with vacuum): 46 s on 4 vCPUs (AMD EPYC).", "r²SCAN+rVV10 single point with band energies, 4 runs: from 13 s (28 atoms, 24 k-points, bands at 1 k-point) to 3.9 min (84 atoms, 14 k-points, bands at 15 k-points, cell with vacuum) on 16 vCPUs (AMD EPYC), summing to 8.3 min.", "HSE06 single point with band energies (28 atoms, 10 k-points, bands at 1 k-point): 31 s on 32 vCPUs (AMD EPYC).", "HSE06 single point, 3 runs (cell with vacuum): from 83 s (28 atoms, 8 k-points) to 2.7 min (56 atoms, 4 k-points) on 16 vCPUs (AMD EPYC), summing to 6.1 min.", "Together these used 10 vCPU-hours.", "These runs were for 3 cuts of its faces together."]}}